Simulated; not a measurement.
{"formula": "ZnCr2O4", "space_group": "Fd-3m", "property": "the gap and the moments in HISS, a hybrid with two range separations", "method": {"name": "a middle-range hybrid, starting from the crystal as relaxed in r²SCAN+U (U = 1 eV on Cr)", "program": "dft", "run_in": "HISS", "in_general": "HISS has exact exchange only at middle range (Lucero et al., 2012). Spin–orbit coupling and zero-point motion are left out. Allowing for those, in our tests it usually beat HSE06 in main-group semiconductors above 1.5 eV (tetrahedral ones mostly within 0.3), copper and silver halides, and wide-gap ionic crystals, though there it stays too narrow. Narrower gaps were too wide, and transition-metal oxides' by up to 3 eV. The DFT code gives the levels and the moments, and our own scripts find the band edges among them.", "caveats": ["The authors of HISS fitted its three parameters partly to the band gaps of a small set of solids, and this crystal may have been among them."]}, "notes": ["The DFT code calculated the crystal as relaxed in r²SCAN+U, with no atom moved and in its magnetic order, in HISS, which has exact exchange only at middle range, on PBE: at most 36%, where two electrons are 0.8 Å apart, and none where they meet or are far apart."], "values": {"band_gap_by_HISS_in_eV": 5.9, "excess_of_the_least_direct_gap_over_the_band_gap_by_HISS_in_eV": 0}, "structure": {"origin_choice": 2, "cell": {"a": 8.33}, "sites": [["Zn", "8a", 0.125, 0.125, 0.125], ["Cr", "16d", 0.5, 0.5, 0.5], ["O", "32e", 0.2611, 0.2611, 0.2611]], "relaxed_in": "r²SCAN+U (U = 1 eV on Cr)", "starting_structure": "a measured one from the Crystallography Open Database"}, "notes_on_the_results": {"notes": ["Band gap (HISS): 5.90 eV, direct. That is in the zone of the magnetic cell, which is twice as large as the crystal's primitive cell and folds its bands. r²SCAN+U's own gap is 3.09 eV, and direct.", "Moments in HISS: Cr 2.48 (2.43 before) μB, with a net moment of 0.00 μB per formula unit."]}, "run_times": {"this_calculation": ["HISS single point (28 atoms, 32 k-points, spin-polarised): 2.6 min on 16 vCPUs (Intel Xeon)."]}}